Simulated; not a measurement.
{"formula": "ZnBeSi2N4", "space_group": "I-4", "property": "self-trapping of a carrier as a small polaron", "of": {"carrier": "hole"}, "method": {"name": "r²SCAN supercell at one k-point, searched from several distortions in PBEsol, with the carrier's self-interaction avoided by taking its energy from an orbital of the distorted, neutral cell and its forces from a run with a twentieth of it, and corrected for the cell's size", "program": "VASP 6.6.1, with our DFT code for the permittivities, and pydefect 0.10.1 for the correction", "known_error": "In 34 cases in oxides and halides, of which only three were free holes, it agreed with measurement on whether a carrier traps itself."}, "notes": ["The remaining notes are on the crystal's structure and ground state.", "The gap in r²SCAN is typically 20 to 30% too narrow, by our tests."], "caution": "Some of these results are doubtful; see the notes after them.", "values": {"trapping_energy_eV": null}, "structure": {"cell": {"a": 4.24, "c": 8.256}, "sites": [["Zn", "2a", 0, 0, 0], ["Be", "2c", 0, 0.5, 0.25], ["Si", "2b", 0, 0, 0.5], ["Si", "2d", 0, 0.5, 0.75], ["N", "8g", 0.219, 0.2311, 0.6336]], "relaxed_in": "r²SCAN", "starting_structure": "a calculated one from the Open Quantum Materials Database"}, "ground_state": {"method": "r²SCAN", "program": "our DFT code", "energy_above_hull_meV_per_atom": 51, "magnetic_order": "none"}, "notes_on_the_results": {"notes": ["The supercell has 96 atoms, and its images lie 9.9 Å apart. In that cell, at one mean-value k-point, away from Γ, VASP relaxed one starting distortion with PBEsol, and then with r²SCAN the lowest that stayed localised. In r²SCAN, at that k-point, the undistorted cell's highest filled orbital is 74% on N and 24% on Zn, counting only what lies within spheres about the atoms. The hole's level is the energy of the highest filled orbital of the distorted, neutral cell.", "The numbers below aren't settled, and the hole may not be trapped at all, since it is spread over many atoms, and bound only by the correction for the cell's size.", "The hole traps itself, and gains 0.19 eV over a free one at the valence-band top. Its level lies 0.63 eV above that edge, and the distortion costs 0.44 eV of that.", "24% of its orbital is on one N, with 23% on another N and 19% in all on two Zn, up to 4.5 Å away. The first N's 2 bonds to Si, of 1.75 Å, lengthen by 0.02 Å, its bond to Be, of 1.82 Å, lengthens by 0.04 Å, and its bond to Zn, of 1.99 Å, lengthens by 0.06 Å.", "These energies already include pydefect's correction for the cell's small size, mostly for the ions' polarisation beyond it. It lowers the hole's energy by 0.20 eV and deepens its level by 0.40 eV, but those parts depend on the supercell, and only the totals belong to the crystal. The correction uses a high-frequency permittivity of 4.6, and a static permittivity of 8.7 to 9.1 by axis.", "The valence-band top is mixed with Zn's 3d levels, which r²SCAN puts too high. That favours a free hole, so the trapping energy may be too low.", "Hopping barrier: not settled, since at a hop's midpoint the carrier spreads too far for this cell to show whether it is still bound."]}, "run_times": {"this_property": ["Our DFT code, r²SCAN single point (8 atoms, 128 k-points): 6 s on 4 vCPUs (Intel Xeon Platinum 8259CL).", "Our DFT code, r²SCAN DFPT Γ-point phonons, permittivity and Born charges with their ground state (8 atoms, 128 k-points, further k-points of its own for the field's response): 12 s on 16 vCPUs (AMD EPYC).", "pydefect, finite-size charge corrections, 3 runs: 4 to 5 s each on 4 vCPUs (AMD EPYC), summing to 13 s."]}}